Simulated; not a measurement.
{"layers_of": "CHC", "formula": "C2H", "series": "Only the coverage changes.", "face": "TaSi₂(10-12)", "about": "Part of a network of reactions for the thermal atomic layer deposition of TaSi2 on itself. The slab was cut from the crystal at rev-vdW-DF2's lattice (a = 4.800, c = 6.586 Å), and is 7.6 Å thick, with its lowest 52% of atoms held and Si outermost. In rev-vdW-DF2 it had the lowest surface energy of 24 endings of 6 low-index faces that aren't polar, each in its smallest cell, at chemical potentials midway between those of the film's equilibria with its two neighbouring solids. In rev-vdW-DF2's tests of this slab with Cl, CO and an adatom, a finer k-mesh than the energies' moved an energy of adsorption by up to 0.009 eV (0.6%), a wider cell (where the site was the same) by 0.01 eV (0.7%), and more held layers by 0.06 eV (3.8%), where the percentages are of those energies' mean size.", "method": "Plane-wave PAW DFT in our DFT code. rev-vdW-DF2 made the structures and vibrations, from starts that learned potentials proposed, and r²SCAN+rVV10, optB88-vdW and RPBE are single points on those structures. optB88-vdW is close kin to rev-vdW-DF2, so their agreement shows little. RPBE has no dispersion, so it binds large fragments too weakly, to the slab and to each other. A star marks what is adsorbed. Energies are electronic, with no zero-point energy unless they say so. PET-MAD ran with D3 dispersion. The slab is Ta27Si60, with its lowest 45 atoms held, in a cell of 1.53 nm² by 25 Å, with a dipole correction. Its k-mesh is 2×2 shifted for structures and 3×3 shifted for energies, which are extrapolated from a Gaussian smearing of 0.2 eV. Each energy had a search for lower electronic states. rev-vdW-DF2's also tested for a magnet, and the other methods have spin only where it found one. Each layer is the lowest that was found with every copy whole and touching the slab, and with no atom of the slab over about 1.8 Å from its site. It has to repeat with the cell, so an order that doesn't fit is missed. Copies may not come within bonding distance, of about 1.25 single bonds, except by metal, Si or B atoms, or as bare P. Nothing here tests a layer against breaking up, or against a compound of the film.", "known_errors": ["Against 9 binding energies of H, O and small molecules on Ru, Rh and Ir, derived from measurements, the mean absolute error was 0.33 eV (29% of the mean size) in rev-vdW-DF2, 0.49 (43%) in r²SCAN+rVV10, 0.33 (29%) in optB88-vdW and 0.29 (25%) in RPBE. In rev-vdW-DF2, all of them were too strong. RPBE's error is mostly that of NH₃ and two alkanes, which it binds too weakly or not at all. In rev-vdW-DF2, 7 differences between them of over 0.2 eV (0.61 on average) were 25% off, and 100% had the right sign. So rev-vdW-DF2 missed our pass mark (0.2 eV and 25%, with differences under 50% off and 85% right in sign). Trends between faces are barely tested. No measured case had a halogen, a precursor or a large ligand, or was on Mo or a compound.", "Against the 7 densest layers seen in vacuum on Ru and Rh, the mean absolute error was 0.10 of a layer (17% of the mean size) in rev-vdW-DF2, 0.14 (23%) in r²SCAN+rVV10, 0.10 (17%) in optB88-vdW and 0.08 (14%) in RPBE. Ours end where one more molecule binds by under 30 kT, partly at assumed temperatures, and Cl's and Br's were 56% and 31% too dense in rev-vdW-DF2, though slow sticking may limit the measured ones. Against 2 measured falls of binding with coverage on Ru, the mean absolute error was 0.18 eV (41% of the mean size) in rev-vdW-DF2, 0.15 (34%) in r²SCAN+rVV10, 0.18 (40%) in optB88-vdW and 0.07 (16%) in RPBE. So rev-vdW-DF2 met our pass mark (20% in the layers, and 0.2 eV and 50% in the falls). No measured case was of a large ligand, or on Mo or a compound.", "For 42 random fragments and faces, a search twice as long from another seed differed by 0.010 eV a copy on average over 216 counts (4% of their mean change with coverage), and 0.24 at worst, where no atom of the slab had moved by over 0.8 Å. Where one had, it was 0.037 eV a copy on average over 69 counts (11% of their mean change with coverage), and 0.23 at worst.", "In 54 random cases with no spin in the narrower cells, VASP's r²SCAN+rVV10 gave the changes in a copy's mean energy with coverage within 0.011 eV of this program's on average (2.4% of their mean size), and 0.05 eV at worst."], "search": "At each count the learned potential PET-MAD began 64 to 96 relaxations, of ordered and random arrangements and of changes to the lowest. Another learned potential also ranked the lowest, with short anneals. DFT relaxed up to 5 of each count, and a lower one may exist.", "reaction": "2 CH4(g) → CHC* + 3.5 H2(g)", "how_to_read": "A further copy's energy is the mean for those added since the row before. Structures have z from the clean slab's highest atom. Distances between copies leave out H. Only the last listed copy vibrates, with everything else still, and it needn't be a typical one.", "clean_face_in_rev-vdW-DF2": {"sides_Å": [[14.3, 0.0], [-4.64, 10.68]], "repeats_of_its_smallest_cell": 3, "work_function_eV": 4.94, "highest_atoms_Å": "Si 5.92 6.02 -2.36; Si 2.70 2.46 -2.36; Si 9.14 9.58 -2.36; Si 8.87 4.92 -1.91; Si 5.65 1.36 -1.91; Si -2.21 8.48 -1.91; Si 10.40 1.93 -1.41; Si 2.54 9.04 -1.41; Si -0.68 5.49 -1.41; Ta 6.73 8.53 -1.60; Ta 3.51 4.97 -1.60; Ta 0.29 1.41 -1.60; Ta 6.55 3.79 -1.23; Ta 3.32 0.23 -1.23; Ta 9.77 7.35 -1.23; Ta 7.91 0.91 -0.78; Ta 0.05 8.03 -0.78; Ta 11.13 4.47 -0.78; Si 12.21 0.26 -0.68; Si 4.35 7.38 -0.68; Si 1.12 3.83 -0.68; Si 7.38 6.23 -0.38; Si 4.16 2.67 -0.38; Si -3.71 9.79 -0.38; Si 4.90 9.77 -0.04; Si 1.68 6.21 -0.05; Si 12.76 2.65 -0.04; Si 8.87 3.31 0.00; Si 1.00 10.43 0.00; Si -2.22 6.87 0.00"}, "layers": [{"copies": 1, "per_nm²": 0.7, "each_further_copy_eV": {"rev-vdW-DF2": 2.13, "r²SCAN+rVV10": 2.39, "optB88-vdW": 2.11, "RPBE": 2.82, "range": "0.71 eV, 30% of their mean size (0.28 eV without RPBE)", "signs": "agree"}, "in_rev-vdW-DF2": {"copies_by_their_bonds": {"C to 1 Si and 1 Ta; C to 2 Si and 1 Ta": 1}, "bonds_to_the_slab_Å": {"C–Si": "1.87 to 1.89", "C–Ta": "2.33 to 2.45"}, "mean_bader_charge_e": -2.35, "work_function_eV": 4.86, "largest_move_of_a_slab_atom_Å": 0.42, "the_last_copy's_wavenumbers_cm-1": "310 426 470 582 651 770 1155 1227 2996", "structure_Å": "C 2.24 4.66 0.32; C 3.48 4.07 0.67; H 4.15 4.58 1.38"}}, {"copies": 4, "per_nm²": 2.6, "each_further_copy_eV": {"rev-vdW-DF2": 2.31, "r²SCAN+rVV10": 2.6, "optB88-vdW": 2.31, "RPBE": 3.02, "range": "0.71 eV, 28% of their mean size (0.29 eV without RPBE)", "signs": "agree"}, "mean_of_all_copies_eV": {"rev-vdW-DF2": 2.27, "r²SCAN+rVV10": 2.55, "optB88-vdW": 2.26, "RPBE": 2.97}, "in_rev-vdW-DF2": {"copies_by_their_bonds": {"C to 1 Si and 1 Ta; C to 2 Si and 1 Ta": 3, "C to 1 Si and 1 Ta; C to 1 Si and 2 Ta": 1}, "bonds_to_the_slab_Å": {"C–Si": "1.85 to 2.21", "C–Ta": "2.04 to 2.44"}, "to_the_nearest_other_copy_Å": "3.24 to 4.58", "mean_bader_charge_e": -2.22, "work_function_eV": 4.54, "largest_move_of_a_slab_atom_Å": 0.36, "the_last_copy_is_bonded": "C to 1 Si and 1 Ta; C to 1 Si and 2 Ta", "the_last_copy's_wavenumbers_cm-1": "291 354 433 479 550 624 991 1189 3047", "structure_Å": "C 2.19 4.61 0.33; C 3.45 4.04 0.66; H 4.11 4.54 1.38; C -1.04 1.08 0.33; C 0.21 0.50 0.67; H 0.88 1.01 1.38; C 5.43 8.16 0.33; C 6.70 7.60 0.66; H 7.37 8.10 1.37; C 9.47 5.95 0.41; C 9.62 4.69 1.02; H 9.78 4.55 2.09"}}, {"copies": 6, "per_nm²": 3.9, "each_further_copy_eV": {"rev-vdW-DF2": 2.31, "r²SCAN+rVV10": 2.61, "optB88-vdW": 2.37, "RPBE": 3.0, "range": "0.69 eV, 27% of their mean size (0.30 eV without RPBE)", "signs": "agree"}, "mean_of_all_copies_eV": {"rev-vdW-DF2": 2.28, "r²SCAN+rVV10": 2.57, "optB88-vdW": 2.3, "RPBE": 2.98}, "in_rev-vdW-DF2": {"copies_by_their_bonds": {"C to 1 Si and 1 Ta; C to 2 Si and 1 Ta": 3, "C to 1 Si and 1 Ta; C to 1 Si and 2 Ta": 3}, "bonds_to_the_slab_Å": {"C–Si": "1.85 to 2.22", "C–Ta": "2.05 to 2.44"}, "to_the_nearest_other_copy_Å": "3.24", "mean_bader_charge_e": -2.05, "work_function_eV": 4.28, "largest_move_of_a_slab_atom_Å": 0.39, "the_last_copy_is_bonded": "C to 1 Si and 1 Ta; C to 1 Si and 2 Ta", "the_last_copy's_wavenumbers_cm-1": "279 353 422 475 574 653 1011 1202 3045", "structure_Å": "C 5.42 8.19 0.33; C 6.68 7.61 0.66; H 7.36 8.11 1.37; C 2.20 4.64 0.33; C 3.46 4.05 0.66; H 4.14 4.55 1.37; C -1.02 1.08 0.33; C 0.24 0.50 0.66; H 0.92 0.99 1.37; C 6.24 2.41 0.39; C 6.40 1.18 1.05; H 6.53 1.10 2.13; C -1.63 9.53 0.39; C -1.47 8.30 1.05; H -1.34 8.22 2.13; C 9.46 5.97 0.39; C 9.62 4.74 1.05; H 9.75 4.66 2.13"}}, {"copies": 7, "per_nm²": 4.6, "each_further_copy_eV": {"rev-vdW-DF2": 3.48, "r²SCAN+rVV10": 3.75, "optB88-vdW": 3.4, "RPBE": 4.4, "range": "1.00 eV, 27% of their mean size (0.35 eV without RPBE)", "signs": "agree"}, "mean_of_all_copies_eV": {"rev-vdW-DF2": 2.45, "r²SCAN+rVV10": 2.74, "optB88-vdW": 2.46, "RPBE": 3.18}, "in_rev-vdW-DF2": {"copies_by_their_bonds": {"C to 1 Si and 1 Ta; C to 2 Si and 1 Ta": 4, "C to 1 Si and 1 Ta; C to 1 Si and 2 Ta": 3}, "bonds_to_the_slab_Å": {"C–Si": "1.83 to 2.21", "C–Ta": "2.02 to 2.52"}, "to_the_nearest_other_copy_Å": "2.75 to 3.19", "mean_bader_charge_e": -2.21, "work_function_eV": 4.31, "largest_move_of_a_slab_atom_Å": 0.51, "the_last_copy_is_bonded": "C to 1 Si and 1 Ta; C to 2 Si and 1 Ta", "the_last_copy's_wavenumbers_cm-1": "315 449 477 603 708 757 1133 1200 3009", "structure_Å": "C 5.34 8.20 0.30; C 6.59 7.65 0.66; H 7.22 8.24 1.34; C 6.22 2.40 0.40; C 6.39 1.15 1.03; H 6.60 1.05 2.10; C 10.35 6.03 0.68; C 9.07 6.51 0.92; H 8.93 7.30 1.68; C -1.28 5.60 0.07; C -1.39 4.43 0.91; H -1.70 4.51 1.96; C -1.60 9.67 0.43; C -1.42 8.48 1.14; H -1.16 8.47 2.21; C -1.03 1.03 0.36; C 0.26 0.48 0.68; H 0.92 1.01 1.37; C 2.25 4.64 0.32; C 3.51 4.08 0.67; H 4.16 4.56 1.41"}}, {"copies": 10, "per_nm²": 6.5, "mean_of_all_copies_eV": {"rev-vdW-DF2": 2.82, "r²SCAN+rVV10": 3.13, "optB88-vdW": 2.79, "RPBE": 3.54}, "in_rev-vdW-DF2": {"copies_by_their_bonds": {"C to 1 Si and 1 Ta; C to 1 Si and 2 Ta": 3, "C to 1 Si and 1 Ta; C to 2 Si and 1 Ta": 3, "C to 1 Si; C to 2 Si and 1 Ta": 1, "C to 1 Si": 1, "C to 1 Si and 1 Ta; C to 2 Si and 2 Ta": 1, "C to 2 Si; C to 2 Si and 1 Ta": 1}, "bonds_to_the_slab_Å": {"C–Si": "1.79 to 2.26", "C–Ta": "2.02 to 2.55"}, "to_the_nearest_other_copy_Å": "2.75 to 3.16", "mean_bader_charge_e": -2.07, "work_function_eV": 4.05, "largest_move_of_a_slab_atom_Å": 1.03, "the_last_copy_is_bonded": "C to 1 Si and 1 Ta; C to 2 Si and 1 Ta", "the_last_copy's_wavenumbers_cm-1": "357 420 488 598 666 815 1150 1256 2990", "structure_Å": "C 6.19 2.28 0.32; C 6.39 1.07 1.02; H 6.62 1.04 2.09; C 10.81 3.35 1.09; C 11.35 2.82 2.19; H 10.95 2.37 3.10; C 5.42 8.42 0.39; C 6.74 8.18 0.84; H 7.26 8.98 1.39; C 8.27 3.55 2.12; C 7.91 3.80 3.26; H 7.60 4.03 4.26; C -1.03 1.17 0.32; C 0.20 0.54 0.68; H 0.86 1.00 1.43; C 5.54 5.64 -0.65; C 6.49 5.33 0.38; H 6.15 4.94 1.35; C -1.58 9.62 0.41; C -1.36 8.46 1.16; H -1.10 8.51 2.23; C 10.50 6.16 0.72; C 9.37 6.84 1.20; H 9.51 7.68 1.90; C -1.12 5.52 0.03; C -0.47 4.35 0.75; H 0.02 4.61 1.71; C 2.32 4.61 0.29; C 3.53 3.98 0.65; H 4.22 4.48 1.34"}}, {"copies": 12, "per_nm²": 7.9, "mean_of_all_copies_eV": {"rev-vdW-DF2": 3.0, "r²SCAN+rVV10": 3.31, "optB88-vdW": 2.97, "RPBE": 3.69}, "in_rev-vdW-DF2": {"copies_by_their_bonds": {"C to 1 Si and 1 Ta; C to 1 Si and 2 Ta": 3, "C to 1 Si and 1 Ta; C to 2 Si and 1 Ta": 2, "C to 1 Si": 2, "C to 1 Si and 1 Ta; C to 2 Si and 2 Ta": 2, "C to 1 Si; C to 1 Si and 1 Ta": 1, "C to 2 Si; C to 2 Si and 2 Ta": 1, "C to 1 Si; C to 2 Si and 1 Ta": 1}, "bonds_to_the_slab_Å": {"C–Si": "1.83 to 2.38", "C–Ta": "2.04 to 2.77"}, "to_the_nearest_other_copy_Å": "2.48 to 3.01", "mean_bader_charge_e": -1.9, "work_function_eV": 3.77, "largest_move_of_a_slab_atom_Å": 1.26, "the_last_copy_is_bonded": "C to 1 Si", "the_last_copy's_wavenumbers_cm-1": "71 77 283 300 445 657 659 2059 3367", "structure_Å": "C 6.16 2.27 0.32; C 6.23 1.06 1.02; H 6.49 1.03 2.08; C 5.50 8.42 0.44; C 6.84 8.20 0.83; H 7.35 8.97 1.42; C 8.63 3.73 1.98; C 8.49 3.97 3.17; H 8.38 4.21 4.21; C 1.08 7.39 1.32; C 1.96 6.69 2.00; H 2.21 6.42 3.02; C -1.12 1.16 0.35; C -0.01 0.40 0.80; H 0.62 0.76 1.62; C 5.60 5.68 -0.64; C 6.56 5.37 0.40; H 6.18 5.03 1.37; C -2.49 8.83 -0.34; C -1.71 8.26 0.77; H -1.62 8.91 1.66; C 10.59 6.04 0.64; C 9.55 6.86 1.12; H 9.73 7.60 1.91; C -0.73 5.52 0.08; C 0.03 4.28 0.61; H 0.36 4.37 1.66; C 1.84 1.78 -0.12; C 2.99 1.58 0.67; H 3.05 1.20 1.70; C 4.31 11.80 1.09; C 5.24 11.34 1.90; H 5.85 11.74 2.72; C -1.60 6.07 2.91; C -1.42 5.83 4.09; H -1.26 5.62 5.13"}}, {"copies": 14, "per_nm²": 9.2, "mean_of_all_copies_eV": {"rev-vdW-DF2": 3.08, "r²SCAN+rVV10": 3.4, "optB88-vdW": 3.02, "RPBE": 3.79}, "in_rev-vdW-DF2": {"copies_by_their_bonds": {"C to 1 Si and 1 Ta; C to 2 Si and 2 Ta": 4, "C to 1 Si and 1 Ta; C to 2 Si and 1 Ta": 4, "C to 1 Si": 2, "C to 1 Si and 1 Ta; C to 1 Si and 2 Ta": 1, "C to 1 Si; C to 1 Si and 1 Ta": 1, "C to 1 Si; C to 2 Si and 1 Ta": 1, "C to 2 Si; C to 2 Si and 1 Ta": 1}, "bonds_to_the_slab_Å": {"C–Si": "1.81 to 2.26", "C–Ta": "2.08 to 2.58"}, "to_the_nearest_other_copy_Å": "2.55 to 3.03", "mean_bader_charge_e": -2.06, "work_function_eV": 3.98, "largest_move_of_a_slab_atom_Å": 1.46, "the_last_copy_is_bonded": "C to 2 Si; C to 2 Si and 1 Ta", "the_last_copy's_wavenumbers_cm-1": "323 432 499 652 711 957 980 1117 2906", "structure_Å": "C -1.05 2.38 3.08; C -0.80 2.11 4.24; H -0.59 1.88 5.27; C 10.55 6.23 0.69; C 9.51 7.03 1.15; H 9.67 7.81 1.91; C 1.03 7.85 1.36; C 2.00 7.45 2.14; H 2.38 7.52 3.15; C -2.56 8.93 -0.42; C -1.68 8.44 0.63; H -1.57 9.07 1.52; C 2.49 4.81 0.41; C 3.77 4.44 0.88; H 4.33 5.20 1.43; C -1.12 1.24 0.34; C 0.02 0.50 0.70; H 0.71 0.86 1.48; C 2.22 1.94 -0.51; C 3.29 1.60 0.43; H 3.03 1.21 1.43; C 5.49 8.44 0.33; C 6.79 8.23 0.81; H 7.26 9.04 1.40; C 5.71 5.65 -0.67; C 6.70 5.37 0.33; H 6.35 5.03 1.32; C 6.52 2.40 0.70; C 6.30 0.98 1.06; H 6.61 0.66 2.06; C 8.83 1.11 1.37; C 9.80 0.41 2.00; H 10.33 0.65 2.92; C 8.30 3.95 2.79; C 8.30 4.60 3.83; H 8.30 5.16 4.73; C 9.98 3.22 0.38; C 11.12 3.41 1.25; H 10.87 3.92 2.20; C -0.98 5.34 0.20; C -0.23 4.17 0.83; H 0.33 4.49 1.73"}}, {"copies": 15, "per_nm²": 9.8, "mean_of_all_copies_eV": {"rev-vdW-DF2": 3.23, "r²SCAN+rVV10": 3.55, "optB88-vdW": 3.15, "RPBE": 3.89}, "in_rev-vdW-DF2": {"copies_by_their_bonds": {"C to 1 Si": 6, "C to 1 Si and 1 Ta; C to 2 Si and 2 Ta": 3, "C to 1 Si and 1 Ta; C to 2 Si and 1 Ta": 2, "C to 1 Si and 2 Ta; C to 2 Si and 1 Ta": 2, "C to 2 Si and 1 Ta; C to 2 Ta": 1, "C to 1 Si and 1 Ta; C to 1 Si and 2 Ta": 1}, "bonds_to_the_slab_Å": {"C–Si": "1.82 to 2.21", "C–Ta": "2.18 to 2.70"}, "to_the_nearest_other_copy_Å": "2.66 to 3.08", "mean_bader_charge_e": -1.76, "work_function_eV": 3.76, "largest_move_of_a_slab_atom_Å": 1.15, "the_last_copy_is_bonded": "C to 1 Si", "the_last_copy's_wavenumbers_cm-1": "97 134 298 323 437 632 639 2038 3369", "structure_Å": "C 1.62 9.04 0.14; C 1.49 7.84 0.94; H 1.02 7.95 1.93; C 9.72 1.74 0.29; C 9.47 0.51 0.98; H 9.08 0.61 2.01; C -1.53 9.21 0.42; C -0.87 10.22 1.17; H -1.38 10.77 1.98; C 9.12 3.66 2.63; C 9.34 3.95 3.79; H 9.55 4.22 4.81; C 5.52 8.56 2.26; C 5.36 7.84 3.23; H 5.21 7.19 4.07; C 12.78 1.98 2.12; C 12.10 1.49 3.00; H 11.51 1.02 3.76; C 0.95 2.87 0.20; C 2.08 2.01 0.43; H 2.04 1.40 1.34; C 11.72 7.16 2.32; C 11.60 6.97 3.52; H 11.50 6.82 4.57; C 4.14 6.37 0.19; C 5.29 5.50 0.46; H 5.23 4.87 1.37; C 7.44 9.76 0.21; C 8.23 8.54 0.27; H 8.05 7.98 1.21; C 2.20 5.21 2.27; C 2.06 4.48 3.23; H 1.93 3.84 4.08; C 8.89 4.54 -0.26; C 8.65 5.91 0.31; H 8.96 6.05 1.36; C -1.42 5.78 0.06; C -1.56 4.58 0.90; H -1.97 4.71 1.91; C 7.00 2.50 0.65; C 6.56 1.27 1.21; H 7.01 0.93 2.15; C -3.99 10.12 1.67; C -4.13 10.36 2.85; H -4.29 10.57 3.89"}}, {"copies": 16, "per_nm²": 10.5, "mean_of_all_copies_eV": {"rev-vdW-DF2": 3.33, "r²SCAN+rVV10": 3.66, "optB88-vdW": 3.25, "RPBE": 3.99}, "in_rev-vdW-DF2": {"copies_by_their_bonds": {"C to 1 Si": 7, "C to 1 Si and 1 Ta; C to 2 Si and 1 Ta": 3, "C to 1 Si and 2 Ta; C to 2 Si and 1 Ta": 2, "C to 1 Si and 1 Ta; C to 2 Si and 2 Ta": 2, "C to 1 Si and 2 Ta; C to 2 Si and 2 Ta": 1, "C to 2 Si and 1 Ta; C to 2 Ta": 1}, "bonds_to_the_slab_Å": {"C–Si": "1.82 to 2.36", "C–Ta": "2.13 to 2.79"}, "to_the_nearest_other_copy_Å": "2.75 to 3.16", "mean_bader_charge_e": -1.7, "work_function_eV": 3.61, "largest_move_of_a_slab_atom_Å": 1.19, "the_last_copy_is_bonded": "C to 1 Si and 1 Ta; C to 2 Si and 2 Ta", "the_last_copy's_wavenumbers_cm-1": "271 381 430 586 642 703 1105 1153 2996", "structure_Å": "C 5.97 1.14 -0.17; C 6.61 2.37 0.42; H 6.34 2.47 1.49; C 8.78 4.44 -0.30; C 8.78 5.84 0.29; H 9.02 5.91 1.37; C -1.52 9.25 0.40; C -1.00 10.34 1.15; H -1.59 10.84 1.93; C -1.76 2.08 2.04; C -1.99 1.24 2.90; H -2.20 0.50 3.64; C 1.98 5.18 2.32; C 1.47 4.63 3.28; H 1.05 4.11 4.11; C 5.55 8.41 2.28; C 5.40 7.65 3.22; H 5.26 6.97 4.03; C 6.30 0.09 2.68; C 6.82 0.13 3.78; H 7.30 0.18 4.74; C 8.44 3.45 2.50; C 8.47 3.83 3.65; H 8.50 4.16 4.67; C -2.97 7.59 2.36; C -3.34 7.60 3.52; H -3.65 7.62 4.55; C 0.40 3.09 0.18; C 1.39 2.21 0.62; H 1.20 1.48 1.42; C 4.16 6.25 0.23; C 5.28 5.29 0.35; H 5.25 4.67 1.26; C 7.42 9.72 0.26; C 8.24 8.54 0.30; H 8.09 7.94 1.22; C 3.97 2.67 1.76; C 4.35 2.73 2.92; H 4.70 2.77 3.93; C 1.55 8.93 0.29; C 1.47 7.69 1.01; H 1.07 7.75 2.04; C 9.68 1.61 0.36; C 9.34 0.36 1.00; H 8.80 0.42 1.96; C -1.63 6.03 0.19; C -1.82 4.96 1.13; H -2.27 5.18 2.11"}}, {"copies": 18, "per_nm²": 11.8, "mean_of_all_copies_eV": {"rev-vdW-DF2": 3.42, "r²SCAN+rVV10": 3.77, "optB88-vdW": 3.35, "RPBE": 4.1}, "in_rev-vdW-DF2": {"copies_by_their_bonds": {"C to 1 Si": 7, "C to 1 Si and 2 Ta; C to 2 Si and 2 Ta": 2, "C to 1 Si and 1 Ta; C to 2 Si and 1 Ta": 2, "C to 1 Si and 1 Ta; C to 2 Si and 2 Ta": 2, "C to 2 Si and 1 Ta; C to 2 Ta": 1, "C to 1 Si and 1 Ta; C to 2 Ta": 1, "C to 1 Si; C to 1 Si and 1 Ta": 1, "C to 2 Si and 1 Ta; C to 2 Si and 2 Ta": 1, "C to 1 Si; C to 2 Si and 1 Ta": 1}, "bonds_to_the_slab_Å": {"C–Si": "1.82 to 2.21", "C–Ta": "2.02 to 2.57"}, "to_the_nearest_other_copy_Å": "2.52 to 3.05", "mean_bader_charge_e": -1.64, "work_function_eV": 3.53, "largest_move_of_a_slab_atom_Å": 1.35, "the_last_copy_is_bonded": "C to 1 Si; C to 2 Si and 1 Ta", "the_last_copy's_wavenumbers_cm-1": "238 301 409 616 679 742 1050 1365 3046", "structure_Å": "C 7.58 6.48 2.47; C 7.58 6.19 3.65; H 7.56 5.94 4.69; C 13.23 1.40 2.33; C 13.11 0.62 3.26; H 13.00 -0.06 4.08; C 8.99 4.41 -0.20; C 9.45 5.74 0.36; H 9.93 5.68 1.35; C 6.59 6.23 -0.50; C 5.34 5.67 0.02; H 5.25 5.60 1.12; C 5.04 8.45 2.18; C 4.61 7.90 3.18; H 4.25 7.38 4.05; C 9.42 1.59 0.35; C 9.25 0.31 0.95; H 8.88 0.32 1.99; C 0.84 2.50 0.24; C 1.70 1.34 0.29; H 1.58 0.76 1.22; C -1.29 7.25 2.73; C -1.15 7.52 3.91; H -1.00 7.74 4.94; C -0.73 9.59 0.42; C -0.46 10.70 1.17; H -1.08 11.06 2.01; C -1.56 5.28 0.34; C -1.84 4.03 0.99; H -2.31 4.11 1.99; C 1.99 9.46 0.08; C 1.85 8.27 0.84; H 1.62 8.31 1.92; C 9.63 3.52 2.71; C 10.16 3.65 3.80; H 10.65 3.79 4.74; C 2.00 10.92 2.87; C 2.32 10.87 4.04; H 2.64 10.83 5.07; C 6.29 2.16 0.54; C 6.94 3.18 1.31; H 6.39 3.76 2.06; C 1.47 5.64 1.84; C 1.11 5.03 2.82; H 0.75 4.50 3.69; C 3.47 4.08 0.60; C 3.64 3.27 1.58; H 3.40 3.00 2.60; C 8.26 8.53 0.13; C 7.26 9.66 0.35; H 7.22 9.94 1.43; C 11.03 7.94 0.69; C 10.79 9.05 1.45; H 11.31 9.38 2.35"}}], "denser_layers": "With 19 copies PET-MAD's relaxations left no such layer: two copies came within bonding distance (32 starts). DFT didn't try that count. So the last row is where the search ended, and a real layer may saturate before or after it.", "unevenness": "In rev-vdW-DF2 these counts lie above patches of a thinner and a denser layer: 12 (0.39 eV a cell), 15 (0.71 eV a cell), 16 (0.96 eV a cell). Either the copies gather into islands, or the denser layer rebuilds the face, or the cell or the search missed a lower arrangement.", "whether_the_methods_agree_on_further_copies": {"margin_eV": 0.05, "on_each_member's_sign": {"agree": 4, "disagree": 0}, "on_each_pair's_order": {"agree": 5, "disagree": 0, "too_close_to_tell": 1}}, "doubts": ["Some of these results are doubtful; see the notes after them."], "notes_on_the_results": {"doubts": ["With 10, 12, 14, 15, 16, 18 in the cell, atoms of the slab move by up to 1.5 Å, which the listed structures don't show. So those energies include a lifting of atoms or a rebuilding of the face, which wasn't searched for itself. They can lie several eV a cell above the lowest, so no further copy's energy is listed between such a row and the next."]}, "run_times": ["a search for a fragment's layers with the learned potential PET-MAD (153 atoms): 6,982 s on 16 vCPUs (AMD EPYC).", "anneals by molecular dynamics, and relaxations with a learned potential, and not DFT, 10 runs (90 to 141 atoms): 50 to 140 s each on one shared H100.", "relaxations with a learned potential, and not DFT, 10 runs (90 to 141 atoms): 1 to 2 s each on one shared H100.", "rev-vdW-DF2 relaxation of a slab in our DFT code, 39 runs (87 to 141 atoms): 36 to 549 s each on 16 vCPUs (AMD EPYC, Intel Xeon).", "rev-vdW-DF2 single point on a slab in our DFT code, with a search for lower electronic states, 12 runs (87 to 141 atoms): 24 to 642 s each on 16 vCPUs (AMD EPYC).", "r²SCAN+rVV10 single point on a slab in our DFT code, with a search for lower electronic states, 11 runs (87 to 141 atoms): 135 to 381 s each on 16 vCPUs (AMD EPYC).", "optB88-vdW single point on a slab in our DFT code, with a search for lower electronic states, 11 runs (87 to 141 atoms): 43 to 153 s each on 16 vCPUs (AMD EPYC, Intel Xeon).", "RPBE single point on a slab in our DFT code, with a search for lower electronic states, 11 runs (87 to 141 atoms): 48 to 111 s each on 16 vCPUs (AMD EPYC, Intel Xeon).", "rev-vdW-DF2 force constants of an adsorbate by finite differences in our DFT code, 10 runs (90 to 141 atoms): 450 to 950 s each on 16 vCPUs (AMD EPYC)."]}